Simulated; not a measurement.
{"film": "HfSi", "face": "HfSi(210)", "precursor": "HfCpCl3", "co_reactants": ["SiH2I2"], "abbreviations": {"CpH": "cyclopentadiene, C5H6", "Cp": "cyclopentadienyl, C5H5"}, "about": "A calculated cycle of thermal atomic layer deposition (ALD), in growth on one face of the film itself, so it says nothing of nucleation on another material. Its values are calculated, and use a measurement only where they say so. The precursor and the process may never have been tried, and volatility wasn't calculated. * marks an adsorbed species, (g) a gas and (s) a solid. Formulas show which atoms are joined, and no multiple bonds.", "caveat": "In rev-vdW-DF2's tests of this slab with Cl, CO and an adatom, a finer k-mesh than the energies' moved an energy of adsorption by up to 0.004 eV (0.2%), a wider cell (where the site was the same) by 0.009 eV (0.5%), and more held layers by 0.07 eV (4.1%), where the percentages are of those energies' mean size.", "series": ["Thermal ALD on HfSi(210) with SiH2I2, in which the metal's precursor changes", "Thermal ALD on HfSi(210) from HfCpCl3, in which the co-reactant changes", "Thermal ALD from HfCpCl3 and SiH2I2, in which the film or its face changes"], "conditions": "HfCpCl3 at 10 Pa for 2 s, then SiH2I2 at 100 Pa for 10 s, each followed by 5 s in vacuum.", "method": {"slab": "The slab was cut from the crystal at rev-vdW-DF2's lattice (a = 6.878, b = 3.778, c = 5.234 Å), and is 6.0 Å thick, with its lowest 42% of atoms held and Si outermost. In rev-vdW-DF2 it had the lowest surface energy of 39 endings of 9 low-index faces that aren't polar, each in its smallest cell, at chemical potentials midway between those of the film's equilibria with its two neighbouring solids.", "dft": "Plane-wave PAW DFT in our DFT code. Each adsorbed fragment and each step was calculated alone on a slab about 11 to 14 Å wide. Learned potentials proposed poses and paths, and rev-vdW-DF2 gave the structures and the adsorbates' harmonic vibrations. r²SCAN+rVV10, optB88-vdW and RPBE are single points on those. optB88-vdW is close kin to rev-vdW-DF2, so their agreement shows little. RPBE has no dispersion, and can leave a molecule unbound on those structures, which acts as a false barrier to its landing, so its kinetics means little for bulky precursors.", "network": "The steps were listed by rule: the loss of each ligand, the scissions of small fragments, chosen transfers of H and of ligands, and the ways to volatile products. A step outside that list may be faster. A metal complex or silane that any of our cycles doses is taken only in the pose in which it lands, even where a step makes it on the face. Some have a form that is lower by 0.2 to about 2 eV, so such a step can be far too slow. A larger ligand breaks down only by the one or two routes that a rough search with the learned potential PET-MAD found easiest, and takes H in one order. That choice matters: for one Ru precursor, adding other cycles' carbon fragments cut the growth 7 to 600 times, and the precursor's own deposition thousands of times.", "rates": "Harmonic transition-state theory, on the adsorbates' own modes less a saddle's lowest, with those under 50 cm⁻¹ raised to that, and ideal gases with their full entropy. There's no tunnelling, and equivalent paths count once. Diffusion and a molecule's landing in its adsorbed state are assumed to have no barrier. An atom joins or leaves a solid, with no barrier, as a bare adatom. On a flat face a lone one usually lies well above the solid, so the last ligand may leave more easily at a real step or island. A metal atom can also do so with one of the face's O, as at a kink, and in a further run with one halogen. Either can give etching, which may or may not be real. Where DFT's layers of a compound film's own elements, or of Al or Zn, gather into islands, atoms also pass straight between those and the solids, which can speed etching as well as growth, though a step's values are a lone adatom's. Other atoms first have to leave theirs.", "simulation": "Our own mean-field rate equations, with 15 sites a nm² and nothing fitted to measurements, ran from the clean face for up to 100 cycles. Residues can go on building up for thousands, so even a growth that isn't marked as still changing may later fall, or stop. By-products never return, one with a metal, Si or B but no C or H leaves no faster than its vapour pressure in that functional allows (where it isn't also a reactant, and the calculated solids and 100 Pa of O2 can make it up; RPBE's is often many powers of ten above the others', and can give false etching), and the face keeps its structure. In a cycle, residues stay on top and block the face, and a solid that their chemical potentials favour is only noted. The precursor was also run by itself, on the steps that all its cycles on this face share, and once more with its metal's carbides, nitrides, oxides and phosphides free to grow and one atomic layer of the film within reach. Any carbon of its own can also become graphite, with no barrier, in a third such run, and in no other. In those three its own O, and its N except on a nitride, are crowded as its other fragments are. No other solid has a surface of its own, so the model can miss the growth of an oxide that ends a real window. The cycles ended sooner only where they repeated exactly, or were very slow to integrate. Any others are marked as still changing if their deposit varied by over 5% plus 0.005 atoms a nm² in the last 30, unless they swing. A swing's mean can depend on the time steps. The metal and each calculated compound of the film's two elements can grow, with no barrier to nucleation or to mixing, though a bare metal atom reaches a compound only through its pure solid, and one atomic layer of the earlier film can react in each cycle, or in the whole of a reactant's run by itself. Many windows rest on that depth. Si or B that nothing takes up stays adsorbed, so its dose limits itself by assumption. Bare foreign adatoms that are under 1e-20 a site name no solid, unless the face also holds islands of them, or bare carbon chains.", "crowding": "A fragment's binding weakens as in DFT's layers of it, or of one with the same two or more atoms other than H, and steeply beyond the densest, which a small cell can make too sharp for a large ligand. Any other, and NH3, is raised by the layer's spreading pressure times its van der Waals footprint, and if it's volatile by at most its binding. Any attraction in DFT's layers is left out, unless single atoms gather into islands. A gas with a calculated vapour pressure counts as volatile above 1e-4 Pa, a sharp switch that can itself start or stop the growth. Only this cycle's own layers lend their curves, so another cycle on this face may crowd the same fragment differently. A molecule that may lie on top of the layer takes almost no room, so one that evaporates slowly can pile up past a layer. A metal complex's saddle is raised as its reactants are, and any other by the mean of its two sides. There are no hydrogen bonds between unlike species, so NH3 and H2O are hindered too much. In 5678 of our rev-vdW-DF2 calculations of a fragment or a saddle in a layer of another, made after this rule was chosen, the mean rise was 0.52 eV, and 0.80 eV by this rule, whose mean error was 0.50 eV (77% of the rises' mean size). 40% of those layers were of O, CO, Cl or F, and 75% on pure metals. A full layer can jam, since a step's products need their whole size in it, which can give a false lack of growth. Growth can be very sensitive to those sizes: making one residue 7% smaller cut one cycle's a hundredfold, and giving fragments that differ only in H their own sizes, in place of one, moved some onsets by over 200 K, in several functionals alike. The model also assumes that H crowds only H, that bare metal atoms crowd only each other, that a co-reactant's own O, N, halogen, Si, B, Al or Zn species crowd only each other (but for O beside a halide or oxide precursor), and that all the rest crowd each other. In DFT's layers those groups do crowd each other. The assumption stands in for a real layer's defects and for reactions on top of it, so the groups' amounts can add up to more than a real face holds. One further run has a single group. Where a layer was calculated in two cells, and its lone fragment binds more strongly in the wider one than in the narrower, that gain is left out, as is any smaller repulsion."}, "checks_against_measurements": ["This model missed our pass mark against published processes (70% of each outcome right, and temperatures within 50 K, better than guessing their median and 75% in order). So did an earlier version, whose cases guided its changes. It ran at its own doses, on flat faces, and is fitted to no case, but wasn't built blind to any. Growth counted, self-limited or not, at any temperature that the paper tried, unless one foreign solid stayed favoured. The figures are rev-vdW-DF2's. Its new cases are too few for a pass. Of 6 processes that grew the metal, it grew it in 3, but all of those are just old cases with one more dose. In 6 that grew an oxide or a nitride, it grew no metal, but nothing else either. For 7 precursors, its temperatures of decomposition were a mean 219 K from the published ones (42% of the absolute temperature; +162 K with its sign), or 120 K (23%; +40 K) if their carbon can become graphite, against 85 K for guessing their median. Many of the published ones are only upper bounds, and one is disputed. On the old cases, which are no test of the changes, it grew the metal in 19 of the 24 that did (RPBE in 4, and rev-vdW-DF2 in 2 if every adsorbate crowds every other), and wrongly in 3 of the 11 that didn't. It was off by 78 K (16%; +58 K) in 18 lowest reported temperatures of growth, against 47 K for guessing, and by 267 K (50%; +255 K) in 8 of decomposition, or 126 K (24%; +37 K) with graphite, against 86 K. Temperatures outside 50 to 650 °C count as those ends, and without graphite 9 of the 15 precursors didn't decompose below 650 °C. Most of the processes that grew the metal burn the ligands of Ru, Rh or Ir, and none confirms the model's growth from a chloride, or of a silicide or an aluminide.", "The model also missed our pass mark on published processes for Co, Cu, Ni, Pt, W and four nitrides, with no silicide or aluminide among them. They were listed beforehand, but the model was then changed after runs on closely related cycles, and a few weren't calculated. In rev-vdW-DF2 it grew the metal in 13 of 15 that did (7 if every adsorbate crowds every other, and 4 in RPBE), though two of those were only a Cu precursor's own decomposition. The count stayed at 13 until more of nitrogen's steps were added, which made it 14, but that came after these results had been seen, so the gain is no test. It grew the metal in just 2 of 12 more that had been set aside as poorer tests. It grew a conducting nitride in 2 of 10 that did, and only from 450 °C. Of 28 that gave an oxide, another nitride or nothing, it wrongly grew the conductor in 11 (4 with that crowding), and nothing in 14. With O₂ or O₃ as the only co-reactant, all 12 processes of Co, Cu, Ni and W really gave oxides, but it gave the metal in 7. It was off by a mean 122 K (23% of the absolute temperature; +89 K with its sign) in 11 lowest reported temperatures of growth, most of all on the nitrides, against 79 K for guessing their median. In 11 temperatures of decomposition, many only bounds and none on Cu or Ni, it was off by 264 K (51%; +264 K), or 135 K (26%; +84 K) with graphite, against 66 K. Those figures count as 650 °C the 2 that didn't grow below that, and the 7 that didn't decompose (1 with graphite).", "Against the tabulated enthalpies of 26 whole reactions of 12 precursors (halides, carbonyls and RuO₄), for each molecule of precursor, the mean absolute error was 1.57 eV (47% of the mean size) in rev-vdW-DF2, 1.59 (47%) in r²SCAN+rVV10, 1.94 (57%) in optB88-vdW and 1.76 (52%) in RPBE. Every one was too far uphill in every method, so the methods' spread doesn't show this error. VASP repeated three of them in all but RPBE, and was a further 0.05 to 0.36 eV uphill (2% to 13% of the error). In rev-vdW-DF2, 93 differences between them of over 0.3 eV (5.1 on average) were 15% off, and 95% had the right sign. So rev-vdW-DF2 missed our pass mark (0.5 eV and 15%). For 3 that burn two precursors' ligands, the mean absolute error was 5.53 eV (8.9% of the mean size) in rev-vdW-DF2, 4.46 (7.1%) in r²SCAN+rVV10, 5.67 (9.1%) in optB88-vdW and 4.88 (7.8%) in RPBE. So rev-vdW-DF2 missed our pass mark (the same).", "Against 15 barriers of small molecules on Ru, Rh, Ir and NiAl, derived from measurements (three are those of functionals that match molecular beams, one of them RPBE), the mean absolute error was 0.41 eV (46% of the mean size) in rev-vdW-DF2, 0.50 (55%) in r²SCAN+rVV10, 0.35 (39%) in optB88-vdW and 0.16 (18%) in RPBE. On average rev-vdW-DF2 put the 7 from the gas 0.56 eV (77%) too low, the 5 splittings on the surface 0.29 eV (31%) too low and the 3 recombinations 0.28 eV (22%) too high. In rev-vdW-DF2, 29 differences between them of over 0.2 eV (0.87 on average) were 58% off, and 86% had the right sign. So rev-vdW-DF2 missed our pass mark (0.2 eV and 25%, with differences under 50% off and 85% right in sign). RPBE met it. Trends between faces are barely tested. No measured case had a halogen, a precursor or a large ligand, or was on Mo or a silicide.", "Against 9 binding energies of H, O and small molecules on Ru, Rh and Ir, derived from measurements, the mean absolute error was 0.33 eV (29% of the mean size) in rev-vdW-DF2, 0.49 (43%) in r²SCAN+rVV10, 0.33 (29%) in optB88-vdW and 0.29 (25%) in RPBE. In rev-vdW-DF2, all of them were too strong. RPBE's error is mostly that of NH₃ and two alkanes, which it binds too weakly or not at all. In rev-vdW-DF2, 7 differences between them of over 0.2 eV (0.61 on average) were 25% off, and 100% had the right sign. So rev-vdW-DF2 missed our pass mark (0.2 eV and 25%, with differences under 50% off and 85% right in sign). Trends between faces are barely tested. No measured case had a halogen, a precursor or a large ligand, or was on Mo or a compound."], "this_network": {"fragments": 101, "steps": {"with a saddle": 130, "with no saddle on their lowest proposed path": 6, "with an estimated top": 6, "dropped, since a fragment of theirs falls apart by itself": 3, "left out for want of a value": 1}, "layers": 15, "left_out": ["SiCl* + H* → HCl* + Si*"]}, "how_steps_are_given": "Each functional's list is the reaction energy and the barrier (electronic, in eV), and log10 of the rate constant per second at 200, 300 and 400 °C. All are for the bare face, and count from reactants that lie apart, so crowding changes them. A rate is the constant times each reactant's coverage, and a landing's is for one site at its dose's pressure. The bonds and the prefactor are rev-vdW-DF2's, and the prefactor goes with the electronic barrier at 300 °C. The lists of fastest steps rank only scissions, chosen transfers and desorption, and not additions or most other reverse steps, which may be faster.", "cycle": {"simulation": "rev-vdW-DF2's at 575 °C", "outcome": "self-limited growth, off the film's composition, with solid C favoured", "its last cycle's balance for each Hf atom, to two figures, without traces but with side reactions, which an endless supply of gas can make huge": "4 HfCpCl3(g) + 56 SiH2I2(g) → 0.99 HfSi2(s) + 3 HfCl4(g) + 0.81 SiI4(g) + 53 SiI2(g) + 10 C2H2(g) + 56 H2(g) + 0.18 I2(g) + 0.086 HI(g) + 1.9 I(g)", "route": "One closed route along that cycle's net flows, for one unit of HfSi2. Others run beside it, so its net reaction needn't be the balance.", "net": {"reaction": "4 HfCpCl3(g) + 4 SiH2I2(g) → HfSi2(s) + 3 HfCl4(g) + 2 SiI4(g) + 10 C2H2(g) + 4 H2(g)", "electronic energy, and free energy at 200, 300 and 400 °C with each gas at 1 bar, in eV": {"rev-vdW-DF2": [24.52, 15.7, 14.09, 12.47], "r²SCAN+rVV10": [26.31, 17.49, 15.88, 14.26], "optB88-vdW": [24.26, 15.44, 13.83, 12.21], "RPBE": [22.37, 13.54, 11.94, 10.31]}, "agreement": "The functionals agree on the sign at 300 °C, where they differ by up to 3.94 eV, or 28% of its mean size."}, "doses": [{"dose": "HfCpCl3", "sum": "4 HfCpCl3(g) + Si* → HfSi(s) + 3 HfCl4(g) + 10 C2H2(g)", "steps": [{"step": "HfCpCl3(g) → HfCpCl3*", "times": "4", "rev-vdW-DF2": [-2.38, 0.0, 3.6, 3.6, 3.6], "r²SCAN+rVV10": [-2.48, 0.0, 3.6, 3.6, 3.6], "optB88-vdW": [-2.4, 0.0, 3.6, 3.6, 3.6], "RPBE": [-0.47, 0.0, 1.7, 1.1, 0.7]}, {"step": "HfCpCl3* → HfCpCl2* + Cl*", "rev-vdW-DF2": [-0.31, 0.38, 8.9, 9.5, 10.0], "r²SCAN+rVV10": [-0.36, 0.45, 8.1, 8.9, 9.5], "optB88-vdW": [-0.34, 0.41, 8.5, 9.2, 9.7], "RPBE": [-0.62, 0.53, 7.2, 8.2, 8.8], "bonds_at_the_saddle": "Hf–Cl 3.20 Å", "log10_prefactor": 12.8}, {"step": "HfCpCl3* → HfCl3* + (Cp)*", "times": "3", "note": "Its top is the highest of several saddles.", "rev-vdW-DF2": [-0.05, 0.75, 6.0, 7.3, 8.2], "r²SCAN+rVV10": [-0.01, 0.83, 5.1, 6.6, 7.6], "optB88-vdW": [-0.06, 0.71, 6.4, 7.6, 8.5], "RPBE": [-0.31, 0.82, 5.2, 6.6, 7.6], "bonds_at_the_saddle": "Hf–C 3.24 Å", "log10_prefactor": 13.8}, {"step": "HfCpCl2* → HfCpCl* + Cl*", "rev-vdW-DF2": [0.42, 0.61, 6.3, 7.4, 8.2], "r²SCAN+rVV10": [0.49, 0.71, 5.2, 6.5, 7.4], "optB88-vdW": [0.45, 0.66, 5.8, 7.0, 7.8], "RPBE": [0.38, 0.76, 4.7, 6.0, 7.0], "bonds_at_the_saddle": "Hf–Cl 3.57 Å", "log10_prefactor": 12.7}, {"step": "HfCpCl* → Hf(Cp)* + Cl*", "rev-vdW-DF2": [0.94, 1.25, 0.0, 2.3, 4.0], "r²SCAN+rVV10": [1.08, 1.39, -1.5, 1.1, 2.9], "optB88-vdW": [0.91, 1.23, 0.3, 2.5, 4.2], "RPBE": [0.8, 1.1, 1.5, 3.6, 5.1], "bonds_at_the_saddle": "Hf–Cl 3.47 Å", "log10_prefactor": 13.3}, {"step": "Hf(Cp)* → Hf(cyclo[CCHCHCHCH])* + H*", "rev-vdW-DF2": [0.33, 0.95, 3.8, 5.4, 6.4], "r²SCAN+rVV10": [0.35, 1.0, 3.3, 4.9, 6.1], "optB88-vdW": [0.44, 1.0, 3.3, 4.9, 6.0], "RPBE": [0.77, 1.07, 2.6, 4.3, 5.5], "bonds_at_the_saddle": "C–H 1.63 Å", "log10_prefactor": 13.7}, {"step": "Hf(cyclo[CCHCHCHCH])* → Hf* + cyclo[CCHCHCHCH]*", "rev-vdW-DF2": [1.18, 2.68, -14.8, -9.9, -6.4], "r²SCAN+rVV10": [1.46, 3.0, -18.3, -12.7, -8.8], "optB88-vdW": [1.14, 2.61, -14.1, -9.2, -5.8], "RPBE": [1.25, 2.56, -13.6, -8.8, -5.5], "bonds_at_the_saddle": "Hf–C 3.43 Å", "log10_prefactor": 13.7}, {"step": "(Cp)* → cyclo[CCHCHCHCH]* + H*", "times": "3", "rev-vdW-DF2": [0.02, 1.38, -0.3, 1.9, 3.5], "r²SCAN+rVV10": [-0.01, 1.49, -1.5, 0.9, 2.7], "optB88-vdW": [0.13, 1.5, -1.7, 0.8, 2.6], "RPBE": [0.35, 1.67, -3.5, -0.7, 1.3], "bonds_at_the_saddle": "C–H 1.59 Å", "log10_prefactor": 14.0}, {"step": "cyclo[CCHCHCHCH]* → CHCHCHCHC*", "times": "4", "rev-vdW-DF2": [0.33, 1.84, -5.3, -2.0, 0.4], "r²SCAN+rVV10": [0.29, 1.92, -6.0, -2.6, -0.2], "optB88-vdW": [0.33, 1.85, -5.3, -2.0, 0.3], "RPBE": [0.52, 1.93, -6.1, -2.7, -0.3], "bonds_at_the_saddle": "C–C 2.06 Å", "log10_prefactor": 14.2}, {"step": "CHCHCHCHC* → CHCHCHC* + CH*", "times": "4", "rev-vdW-DF2": [0.11, 1.11, 1.9, 3.9, 5.2], "r²SCAN+rVV10": [0.07, 1.13, 1.7, 3.7, 5.1], "optB88-vdW": [0.1, 1.11, 1.8, 3.8, 5.2], "RPBE": [0.13, 1.18, 1.1, 3.2, 4.7], "bonds_at_the_saddle": "C–C 2.24 Å", "log10_prefactor": 13.6}, {"step": "HfCl3* + Cl* → HfCl4*", "times": "3", "rev-vdW-DF2": [-0.08, 0.32, 8.3, 8.9, 9.3], "r²SCAN+rVV10": [-0.07, 0.35, 7.9, 8.5, 9.0], "optB88-vdW": [-0.05, 0.33, 8.2, 8.8, 9.2], "RPBE": [0.21, 0.66, 4.7, 5.9, 6.7], "bonds_at_the_saddle": "Hf–Cl 3.12 Å", "log10_prefactor": 11.6}, {"step": "HfCl4* → HfCl4(g)", "times": "3", "rev-vdW-DF2": [2.69, 2.69, -10.3, -5.5, -2.2], "r²SCAN+rVV10": [2.87, 2.87, -12.2, -7.1, -3.5], "optB88-vdW": [2.71, 2.71, -10.5, -5.6, -2.3], "RPBE": [1.09, 1.09, 6.8, 8.6, 9.8], "log10_prefactor": 18.2}, {"step": "CHCHCHC* → CHCHC* + CH*", "times": "4", "rev-vdW-DF2": [0.25, 1.31, -0.2, 2.1, 3.7], "r²SCAN+rVV10": [0.22, 1.42, -1.5, 1.1, 2.9], "optB88-vdW": [0.21, 1.28, 0.1, 2.4, 4.0], "RPBE": [0.33, 1.44, -1.6, 0.9, 2.8], "bonds_at_the_saddle": "C–C 2.10 Å", "log10_prefactor": 13.6}, {"step": "CHCHC* → CHC* + CH*", "times": "4", "rev-vdW-DF2": [0.7, 1.68, -3.4, -0.3, 1.8], "r²SCAN+rVV10": [0.64, 1.76, -4.2, -1.1, 1.2], "optB88-vdW": [0.69, 1.66, -3.2, -0.2, 1.9], "RPBE": [0.67, 1.62, -2.7, 0.2, 2.2], "bonds_at_the_saddle": "C–C 2.09 Å", "log10_prefactor": 14.4}, {"step": "CHC* + H* → C2H2*", "times": "4", "rev-vdW-DF2": [-0.55, 0.74, 6.0, 7.4, 8.4], "r²SCAN+rVV10": [-0.55, 0.89, 4.4, 6.0, 7.2], "optB88-vdW": [-0.54, 0.67, 6.7, 7.9, 8.8], "RPBE": [-0.58, 0.76, 5.8, 7.2, 8.2], "bonds_at_the_saddle": "C–H 2.06 Å", "log10_prefactor": 13.9}, {"step": "2 CH* → C2H2*", "times": "6", "rev-vdW-DF2": [-0.03, 1.25, -0.3, 2.0, 3.6], "r²SCAN+rVV10": [0.04, 1.36, -1.5, 1.1, 2.8], "optB88-vdW": [0.06, 1.3, -0.9, 1.5, 3.2], "RPBE": [0.01, 1.3, -0.9, 1.6, 3.3], "bonds_at_the_saddle": "C–C 2.31 Å", "log10_prefactor": 13.0}, {"step": "C2H2* → C2H2(g)", "times": "10", "rev-vdW-DF2": [2.41, 2.41, -8.0, -3.6, -0.6], "r²SCAN+rVV10": [2.57, 2.57, -9.7, -5.0, -1.7], "optB88-vdW": [2.29, 2.29, -6.7, -2.5, 0.4], "RPBE": [1.61, 1.61, 0.5, 3.4, 5.4], "log10_prefactor": 17.6}, {"step": "Hf* → Hf(s)", "reaction_energy_eV": {"rev-vdW-DF2": -1.46, "r²SCAN+rVV10": -1.71, "optB88-vdW": -1.49, "RPBE": -1.51}}, {"step": "1/2 Hf(s) + Si* → 1/2 HfSi2(s)", "times": "2", "reaction_energy_eV": {"rev-vdW-DF2": -0.97, "r²SCAN+rVV10": -1.07, "optB88-vdW": -0.96, "RPBE": -0.96}}, {"step": "HfSi2(s) → HfSi(s) + Si*", "reaction_energy_eV": {"rev-vdW-DF2": 0.21, "r²SCAN+rVV10": 0.19, "optB88-vdW": 0.21, "RPBE": 0.19}}]}, {"dose": "SiH2I2", "sum": "HfSi(s) + 4 SiH2I2(g) → HfSi2(s) + 2 SiI4(g) + 4 H2(g) + Si*", "steps": [{"step": "SiH2I2(g) → SiH2I2*", "times": "4", "rev-vdW-DF2": [-2.4, 0.0, 4.7, 4.6, 4.6], "r²SCAN+rVV10": [-2.38, 0.0, 4.7, 4.6, 4.6], "optB88-vdW": [-2.47, 0.0, 4.7, 4.6, 4.6], "RPBE": [-1.2, 0.0, 4.7, 4.6, 4.6]}, {"step": "SiH2I2* → SiH2I* + I*, with no saddle by assumption", "times": "4", "note": "Many starts of SiH2I2* fell apart as they relaxed on the learned potential PET-MAD, so the simulation lets it split and rejoin with no saddle, beside any path that has one. DFT didn't test that.", "reaction_energy_eV": {"rev-vdW-DF2": -0.4, "r²SCAN+rVV10": -0.48, "optB88-vdW": -0.36, "RPBE": -0.45}}, {"step": "SiH2I* → SiH2* + I*", "times": "4", "rev-vdW-DF2": [-0.23, 0.0, 12.4, 12.4, 12.4], "r²SCAN+rVV10": [-0.27, 0.0, 12.4, 12.4, 12.4], "optB88-vdW": [-0.26, 0.0, 12.5, 12.5, 12.5], "RPBE": [-0.3, 0.0, 12.4, 12.4, 12.4], "bonds_at_the_saddle": "Si–I 3.03 Å", "log10_prefactor": 12.5}, {"step": "SiH2* → SiH* + H*", "times": "4", "rev-vdW-DF2": [0.29, 0.57, 7.9, 8.9, 9.6], "r²SCAN+rVV10": [0.37, 0.62, 7.4, 8.5, 9.2], "optB88-vdW": [0.31, 0.6, 7.6, 8.6, 9.3], "RPBE": [0.38, 0.58, 7.8, 8.8, 9.5], "bonds_at_the_saddle": "Si–H 2.15 Å", "log10_prefactor": 13.9}, {"step": "SiH* → Si* + H*", "times": "4", "rev-vdW-DF2": [-0.11, 0.29, 10.8, 11.2, 11.5], "r²SCAN+rVV10": [-0.16, 0.29, 10.7, 11.1, 11.5], "optB88-vdW": [-0.02, 0.39, 9.7, 10.3, 10.8], "RPBE": [-0.07, 0.35, 10.1, 10.7, 11.1], "bonds_at_the_saddle": "Si–H 1.92 Å", "log10_prefactor": 13.7}, {"step": "HfSi(s) + Si* → HfSi2(s)", "reaction_energy_eV": {"rev-vdW-DF2": -0.21, "r²SCAN+rVV10": -0.19, "optB88-vdW": -0.21, "RPBE": -0.19}}, {"step": "Si* + I* → SiI*", "times": "2", "rev-vdW-DF2": [0.34, 0.44, 7.6, 8.4, 9.0], "r²SCAN+rVV10": [0.46, 0.54, 6.5, 7.5, 8.2], "optB88-vdW": [0.33, 0.45, 7.5, 8.3, 8.9], "RPBE": [0.41, 0.52, 6.8, 7.7, 8.4], "bonds_at_the_saddle": "Si–I 3.13 Å", "log10_prefactor": 12.3}, {"step": "SiI* + I* → SiI2*", "times": "2", "rev-vdW-DF2": [0.08, 0.22, 10.5, 10.9, 11.2], "r²SCAN+rVV10": [0.08, 0.28, 9.9, 10.4, 10.7], "optB88-vdW": [0.12, 0.25, 10.2, 10.7, 11.0], "RPBE": [0.14, 0.35, 9.1, 9.8, 10.2], "bonds_at_the_saddle": "I–Si 3.33 Å", "log10_prefactor": 12.8}, {"step": "SiI2* + 2 I* → SiI4*, with no saddle by assumption", "times": "2", "note": "Many starts of SiI4* fell apart as they relaxed on the learned potential PET-MAD, so the simulation lets it split and rejoin with no saddle, beside any path that has one. DFT didn't test that.", "reaction_energy_eV": {"rev-vdW-DF2": 0.78, "r²SCAN+rVV10": 0.99, "optB88-vdW": 0.88, "RPBE": 1.4}}, {"step": "SiI4* → SiI4(g)", "times": "2", "rev-vdW-DF2": [3.47, 3.47, -19.9, -13.6, -9.3], "r²SCAN+rVV10": [3.29, 3.29, -18.0, -12.1, -7.9], "optB88-vdW": [3.5, 3.5, -20.2, -13.9, -9.4], "RPBE": [1.34, 1.34, 2.8, 5.1, 6.7], "log10_prefactor": 16.9}, {"step": "2 H* → H2*", "times": "4", "rev-vdW-DF2": [0.09, 0.67, 6.5, 7.7, 8.6], "r²SCAN+rVV10": [0.1, 0.71, 6.1, 7.4, 8.3], "optB88-vdW": [0.05, 0.66, 6.6, 7.8, 8.6], "RPBE": [-0.03, 0.62, 7.1, 8.2, 9.0], "bonds_at_the_saddle": "H–H 1.29 Å", "log10_prefactor": 13.6}, {"step": "H2* → H2(g)", "times": "4", "rev-vdW-DF2": [0.38, 0.38, 11.0, 11.6, 11.9], "r²SCAN+rVV10": [0.44, 0.44, 10.4, 11.1, 11.5], "optB88-vdW": [0.37, 0.37, 11.2, 11.7, 12.1], "RPBE": [0.18, 0.18, 13.0, 13.1, 13.1], "log10_prefactor": 14.9}]}]}, "competing_reactions": {"fastest_steps_of_each_reactant_and_ligand": {"HfCpCl3*": [{"step": "HfCpCl3* → HfCpCl2* + Cl*", "values": "as above"}, {"step": "HfCpCl3* → HfCl3* + (Cp)*", "values": "as above"}, {"step": "HfCpCl3* → Hf(cyclo[CCHCHCHCH])Cl3* + H*", "rev-vdW-DF2": [0.04, 0.96, 4.8, 6.3, 7.3], "r²SCAN+rVV10": [0.12, 0.91, 5.2, 6.6, 7.6], "optB88-vdW": [0.15, 0.95, 4.8, 6.3, 7.3], "RPBE": [0.54, 0.89, 5.5, 6.8, 7.8], "bonds_at_the_saddle": "C–H 1.59 Å", "log10_prefactor": 14.7}, {"step": "HfCpCl3* → HfCpCl3(g)", "rev-vdW-DF2": [2.38, 2.38, -5.5, -1.2, 1.7], "r²SCAN+rVV10": [2.48, 2.48, -6.5, -2.1, 0.9], "optB88-vdW": [2.4, 2.4, -5.7, -1.4, 1.5], "RPBE": [0.47, 0.47, 13.0, 13.1, 13.1], "log10_prefactor": 19.7}], "SiH2I2*": [{"step": "SiH2I2* → SiH2I* + I*", "note": "Its lowest proposed path had no saddle. Any further barrier is the height of a pose on that path over the lowest one.", "rev-vdW-DF2": [-0.4, 0.0, 13.0, 13.1, 13.1], "r²SCAN+rVV10": [-0.48, 0.0, 13.0, 13.1, 13.1], "optB88-vdW": [-0.36, 0.0, 13.0, 13.1, 13.1], "RPBE": [-0.45, 0.0, 13.0, 13.1, 13.1], "log10_prefactor": 13.1}, {"step": "SiH2I2* → SiHI2* + H*", "rev-vdW-DF2": [-0.12, 0.51, 7.3, 8.1, 8.7], "r²SCAN+rVV10": [-0.08, 0.46, 7.8, 8.6, 9.1], "optB88-vdW": [-0.04, 0.68, 5.5, 6.6, 7.4], "RPBE": [0.0, 0.46, 7.9, 8.6, 9.1], "bonds_at_the_saddle": "Si–H 2.03 Å", "log10_prefactor": 12.6}, {"step": "SiH2I2* → SiH2I2(g)", "rev-vdW-DF2": [2.4, 2.4, -8.7, -4.4, -1.4], "r²SCAN+rVV10": [2.38, 2.38, -8.4, -4.2, -1.2], "optB88-vdW": [2.47, 2.47, -9.5, -5.0, -1.9], "RPBE": [1.2, 1.2, 4.1, 6.1, 7.6], "log10_prefactor": 16.7}], "(Cp)*": [{"step": "(Cp)* → cyclo[CCHCHCHCH]* + H*", "values": "as above"}]}, "the_precursor_alone": {"about": "One dose and purge of the precursor on the clean face at 400 °C, in rev-vdW-DF2's simulation.", "gases_given_off_less_taken_up_per_nm2": {"HfCpCl3(g)": -3.5, "HfCl4(g)": 2.7, "H2(g)": 2.3, "C2H2(g)": 0.12}, "left_on_each_nm2": {"CHCHCHC*": 1.5, "Hf(cyclo[CCHCHCHCH])*": 0.89, "cyclo[CCHCHCHCH]*": 0.82, "CHCHC*": 0.75, "C2*": 0.28, "Si*": 0.06}, "one_of_its_routes": "HfCpCl3(g) → 3/4 HfCl4(g) + 1/4 Hf(cyclo[CCHCHCHCH])* + 3/4 cyclo[CCHCHCHCH]* + 1/2 H2(g)", "steps": [{"step": "HfCpCl3(g) → HfCpCl3*", "values": "as above"}, {"step": "HfCpCl3* → HfCpCl2* + Cl*", "times": "1/4", "values": "as above"}, {"step": "HfCpCl3* → Hf(cyclo[CCHCHCHCH])Cl3* + H*", "times": "3/4", "values": "as above"}, {"step": "Hf(cyclo[CCHCHCHCH])Cl3* → HfCl3* + cyclo[CCHCHCHCH]*", "times": "3/4", "rev-vdW-DF2": [-0.07, 0.32, 9.3, 9.9, 10.3], "r²SCAN+rVV10": [-0.15, 0.34, 9.1, 9.7, 10.2], "optB88-vdW": [-0.08, 0.28, 9.7, 10.2, 10.6], "RPBE": [-0.49, 0.08, 11.8, 12.0, 12.1], "bonds_at_the_saddle": "Hf–C 3.92 Å", "log10_prefactor": 12.7}, {"step": "HfCpCl2* → HfCpCl* + Cl*", "times": "1/4", "values": "as above"}, {"step": "HfCpCl* → Hf(Cp)* + Cl*", "times": "1/4", "values": "as above"}, {"step": "Hf(Cp)* → Hf(cyclo[CCHCHCHCH])* + H*", "times": "1/4", "values": "as above"}, {"step": "HfCl3* + Cl* → HfCl4*", "times": "3/4", "values": "as above"}, {"step": "HfCl4* → HfCl4(g)", "times": "3/4", "values": "as above"}, {"step": "2 H* → H2*", "times": "1/2", "values": "as above"}, {"step": "H2* → H2(g)", "times": "1/2", "values": "as above"}]}, "by_thermodynamics": {"about": "Each reactant's most favourable overall reaction by itself or with the film, whatever its rate, among the calculated solids and this network's gases, by rev-vdW-DF2's free energy at 300 °C.", "HfCpCl3": {"reaction": "19/2 HfSi(s) + HfCpCl3(g) → 19/4 HfSi2(s) + 5 HfC(s) + 3/4 HfCl4(g) + 5/2 H2(g)", "electronic energy, and free energy at 200, 300 and 400 °C with each gas at 1 bar, in eV": {"rev-vdW-DF2": [-2.55, -4.45, -4.69, -4.94], "r²SCAN+rVV10": [-2.23, -4.13, -4.37, -4.62], "optB88-vdW": [-2.9, -4.8, -5.04, -5.3], "RPBE": [-0.6, -2.5, -2.74, -3.0]}, "agreement": "The functionals agree on the sign at 300 °C, where they differ by up to 2.30 eV, or 55% of its mean size."}, "SiH2I2": {"reaction": "2 HfSi(s) + SiH2I2(g) → 3/2 HfSi2(s) + 1/2 HfI4(g) + H2(g)", "electronic energy, and free energy at 200, 300 and 400 °C with each gas at 1 bar, in eV": {"rev-vdW-DF2": [-0.69, -0.93, -0.97, -1.02], "r²SCAN+rVV10": [-0.55, -0.79, -0.83, -0.88], "optB88-vdW": [-0.67, -0.91, -0.95, -1.0], "RPBE": [-0.5, -0.74, -0.78, -0.83]}, "agreement": "The functionals agree on the sign at 300 °C, where they differ by up to 0.19 eV, or 22% of its mean size."}}, "decomposition_in_the_gas": {"method": "Single points in Gaussian bases in our DFT code, on PBE0-D3(BJ) structures, for the single steps that a search with the learned potential OrbMol-v2 found likeliest. Saddles have transition-state theory's rates, and bonds that break without one a ceiling, from rejoining at every collision. The rates are for 10 Pa of the vapour in 100 Pa of N2, and are forward ones alone, so less is lost where the products rejoin. Surfaces, chains and routes of several steps aren't counted, and can be far faster. Against 5 measured rates of silanes' and aluminium alkyls' eliminations at high pressure, the rates were off by a mean factor of 18.1 in ωB97M-V, 19.8 in PBE0-D3(BJ) and 86.0 in r²SCAN-D4. As free-energy barriers, in ωB97M-V, 8 differences between them of over 0.2 eV (0.68 on average) were 29% off, and 100% had the right sign. So ωB97M-V missed our pass mark (tenfold, with differences under 50% off and 85% right in sign). No transition metal's rate was checked, nor the slowing at low pressure. These rates aren't in the simulation.", "HfCpCl3": {"fastest_at_400_°C": "HfCpCl3 → HfCl3 + Cp", "log10 of a ceiling on the calculated channels' forward rate per second at 200, 300 and 400 °C": {"ωB97M-V": [-28.7, -20.4, -14.6], "PBE0-D3(BJ)": [-27.5, -19.4, -13.7], "r²SCAN-D4": [-26.0, -18.2, -12.7], "ωB97M(2)": [-30.4, -21.8, -15.7], "CCSD(T)": [-29.0, -20.6, -14.7]}}, "SiH2I2": {"fastest_at_400_°C": "SiH2I2 → SiHI + HI", "log10 of the calculated channels' forward rate per second at 200, 300 and 400 °C": {"ωB97M-V": [-13.2, -8.7, -5.7], "PBE0-D3(BJ)": [-14.2, -9.5, -6.2], "r²SCAN-D4": [-14.1, -9.3, -6.1], "ωB97M(2)": [-13.8, -9.3, -6.1], "CCSD(T)": [-13.5, -9.0, -5.8]}}}}, "simulated_growth": {"about": "Simulated every 25 °C. Growth is the metal's atoms a nm² in the last cycle, and counts from 0.15. It's unlimited, as in chemical vapour deposition, if it's over 30 or if a dose of the precursor by itself still deposits over a quarter as much after 200 to 1,900 s of it, on the shared steps, which lack any traps or routes that this cycle's add. That deposit may then still be changing, by tenfold or more. What one reactant deposits otherwise is named at about that share, and etching is a net loss of the metal. Such rates assume an endless supply of gas. Self-limited growth needn't be saturated, since the cycle may clear the residues that stop a reactant by itself. A window is where growth is self-limited, the metal's share of the deposit is within 9 at.% of the film's, the precursor doesn't go on depositing with its residues, and no foreign solid is named. One is named only if it's favoured at the end of every dose (in unlimited growth, of the precursor's), among the elements and the incomplete set of compounds, nearly all binary, that were calculated. The face also has to hold over one atom a nm² of each of its foreign elements, even if only in whole ligands, so a solid may be favoured within a window too. Of several, the one that gains most for each of its atoms is named, though another may be more stable. All four functionals put every checked deposition from a halide, a carbonyl or RuO4 too far uphill, by about half of its enthalpy's mean size, so a lack of growth, or etching, may be false even where they agree.", "doubt": "The precursor's carbon has no sink in the model's main runs, so any that stays shuts the face, and limits the growth by assumption. A lack of deposition by the precursor alone, or a window's upper end, is therefore no sign that it's stable. In the other limit, if its carbon can also become graphite with no barrier, which may be too easy, the precursor alone first goes on depositing at 575 °C in rev-vdW-DF2. Only bare C atoms and chains become graphite, so any other fragments can jam the face, and delay that by over 100 K. ", "rev-vdW-DF2": {"outcomes": {"50 °C": "no growth of HfSi", "75 to 250 °C": "no growth of HfSi, with solid SiC favoured", "275 to 550 °C": "no growth of HfSi, with solid C favoured", "575 to 650 °C": "self-limited growth, off the film's composition, with solid C favoured"}, "°C": [100, 150, 200, 250, 300, 350, 400], "Hf in a cycle": [0, 0, 0, 0, 0, 0, 0], "Si in a cycle": [0, 0, 0, 0, 0, 0, 0], "Hf from the precursor alone, with no sink for its carbon": [0, 0, 0, 0, 0, 0, 0], "Hf from the precursor alone, if its residues can form solids, and its carbon graphite, with no barrier": [0, 0, 0, 0, 0, 0, 0], "C left in broken ligands by its first dose": [4.7, 5.9, 7.2, 7.6, 9.2, 14, 18], "at_400_°C_where_the_cycles_give_no_growth": {"left_on_each_nm2": {"Si*": 15, "C2*": 5.2, "Hf(cyclo[CCHCHCHCH])*": 1.0}, "most_limiting_step": "The face is still slowly filling with C, of which the doses remove less than they bring."}}, "r²SCAN+rVV10": {"outcomes": {"50 to 75 °C": "no growth of HfSi", "100 to 600 °C": "no growth of HfSi, with solid SiC favoured", "625 to 650 °C": "no growth of HfSi, with solid C favoured"}, "°C": [100, 150, 200, 250, 300, 350, 400], "Hf in a cycle": [0, 0, 0, 0, 0, 0, 0], "Si in a cycle": [0, 0, 0, 0, 0, 0, 0], "Hf from the precursor alone, with no sink for its carbon": [0, 0, 0, 0, 0, 0, 0], "Hf from the precursor alone, if its residues can form solids, and its carbon graphite, with no barrier": [0, 0, 0, 0, 0, 0, 0], "still_changing_in_the_last_cycle": "625 to 650 °C", "C left in broken ligands by its first dose": [4.6, 4.8, 6.2, 7.2, 7.4, 8.2, 12], "at_400_°C_where_the_cycles_give_no_growth": {"left_on_each_nm2": {"Si*": 15, "C2*": 4.6, "Hf(cyclo[CCHCHCHCH])*": 0.91, "CHCHC*": 0.52}, "most_limiting_step": "Hf(Cp)* → Hf* + (Cp)*, in the dose and purge of SiH2I2. Its barrier on the bare face is 2.36 eV. Made ten times faster both ways, it raises the growth a few cycles later from 8.9e-08 to 5.8e-07, the most of 37 tried that pile up no residue. Over the last 20 of 200 more cycles the mean growth is 2.1e-07 with that haste, and 5.2e-08 without. It makes a bare adatom, which real growth may not need."}}, "optB88-vdW": {"outcomes": {"50 °C": "no growth of HfSi", "75 to 375 °C": "no growth of HfSi, with solid SiC favoured", "400 to 450 °C": "no growth of HfSi, with solid C favoured", "475 to 625 °C": "self-limited growth, off the film's composition, with solid C favoured", "650 °C": "self-limited growth, off the film's composition, with solid SiC favoured"}, "°C": [100, 150, 200, 250, 300, 350, 400], "Hf in a cycle": [0, 0, 0, 0, 0, 0, 0], "Si in a cycle": [0, 0, 0, 0, 0, 0, 0], "Hf from the precursor alone, with no sink for its carbon": [0, 0, 0, 0, 0, 0, 0], "Hf from the precursor alone, if its residues can form solids, and its carbon graphite, with no barrier": [0, 0, 0, 0, 0, 0, 0], "still_changing_in_the_last_cycle": "475 °C", "C left in broken ligands by its first dose": [4.6, 5.3, 7.1, 7.3, 7.7, 9.8, 16], "at_400_°C_where_the_cycles_give_no_growth": {"left_on_each_nm2": {"Si*": 15, "C2*": 5.0, "Hf(cyclo[CCHCHCHCH])*": 1.0}, "most_limiting_step": "The face is still slowly filling with C, of which the doses remove less than they bring."}}, "RPBE": {"outcomes": {"50 to 200 °C": "no growth of HfSi", "225 to 300 °C": "no growth of HfSi, with solid SiC favoured", "325 to 650 °C": "no growth of HfSi, with solid C favoured"}, "°C": [100, 150, 200, 250, 300, 350, 400], "Hf in a cycle": [0, 0, 0, 0, 0, 0, 0], "Si in a cycle": [0, 0, 0, 0, 0, 0, 0], "Hf from the precursor alone, with no sink for its carbon": [0, 0, 0, 0, 0, 0, 0], "Hf from the precursor alone, if its residues can form solids, and its carbon graphite, with no barrier": [0, 0, 0, 0, 0, 0, 0], "C left in broken ligands by its first dose": [0, 0, 0, 0, 0.0069, 0.025, 0.041], "at_400_°C_where_the_cycles_give_no_growth": {"left_on_each_nm2": {"Si*": 15, "C2*": 0.88}, "most_limiting_step": "None was confirmed. Making HfCl* → Hf* + Cl* ten times faster both ways raises the growth a few cycles later from 0.001 to 0.0033, the most of 3 tried that pile up no residue, but that gain fades. Over the last 20 of 200 more cycles the mean growth is 0.00057 with that haste, and 0.00059 without. No other step was followed so long."}}, "rev-vdW-DF2, if every adsorbate crowds every other": {"50 to 100 °C": "no growth of HfSi", "125 to 250 °C": "no growth of HfSi, with solid SiC favoured", "275 to 525 °C": "no growth of HfSi, with solid C favoured", "550 to 650 °C": "no growth of HfSi"}, "rev-vdW-DF2, if a metal atom can join or leave the film with one halogen, as at a kink": {"50 °C": "no growth of HfSi", "75 to 275 °C": "no growth of HfSi, with solid SiC favoured", "300 to 550 °C": "no growth of HfSi, with solid C favoured", "575 to 650 °C": "self-limited growth, off the film's composition, with solid C favoured"}}, "one_simulated_cycle": {"about": "Cycle 100 of rev-vdW-DF2's simulation at 575 °C, on each nm². Only the largest amounts are given.", "doses": [{"dose": "HfCpCl3", "gases_given_off_less_taken_up": {"H2(g)": 1.5, "HfCpCl3(g)": -0.91, "HfCl4(g)": 0.68, "C2H2(g)": 0.5}, "left_after_its_purge": {"Si*": 15, "C2*": 3.9, "Hf(cyclo[CCHCHCHCH])*": 1.6, "C*": 0.057}, "change_in_solids": {"HfSi(s)": 0.11, "HfSi2(s)": -0.058}}, {"dose": "SiH2I2", "gases_given_off_less_taken_up": {"SiH2I2(g)": -13, "SiI2(g)": 12, "H2(g)": 11, "C2H2(g)": 1.8, "I(g)": 0.43, "SiI4(g)": 0.18, "I2(g)": 0.041}, "left_after_its_purge": {"Si*": 15, "C2*": 2.5, "Hf(cyclo[CCHCHCHCH])*": 1.5, "C*": 0.083}, "change_in_solids": {"HfSi2(s)": 0.28, "HfSi(s)": -0.11}}]}, "simulated_window_up_to_400_°C": {"rev-vdW-DF2": "none", "r²SCAN+rVV10": "none", "optB88-vdW": "none", "RPBE": "none", "agreement": "No functional has one.", "rev-vdW-DF2, if every adsorbate crowds every other": "none", "rev-vdW-DF2, if the steps whose tops weren't found have no barrier": "none", "rev-vdW-DF2, if a metal atom can join or leave the film with one halogen, as at a kink": "none"}}